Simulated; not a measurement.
{"formula": "Nb7Rh", "space_group": "R-3m", "property": "relaxed structure and formation energy", "method": {"name": "r²SCAN", "program": "dft", "known_error": "On alloys and other crystals with few anions or none in our tests, it missed measured formation enthalpies by 0.05 eV per atom and volumes by 1.5% on average. Its competing phases and elements may have used any of our builds. Put on one zero, their energies agreed within 0.13 meV per atom in nine of ten, but about one magnetic run in fifty ended in another state."}, "notes": ["A learned potential took the relaxation's first steps, and DFT finished it. No distortion of lower symmetry was looked for, except any that an order of spins or orbitals brings, so the crystal may be unstable against one.", "The hull is built from a list of measured and predicted phases of these elements, in the same method. Most of those were relaxed by a learned potential and then loosely by DFT, which in a few left the potential's cell as it was.", "In our tests the cohesive energies of 22 transition metals missed by 0.4 eV per atom on average, and a compound carries its elements' errors in proportion.", "The states at the Fermi level are averaged over about 0.1 eV.", "A label such as Nb1 counts that element's sites, in the structure's order.", "The formation energy is relative to bcc Nb and fcc Rh.", "Our list of phases has no other structure of this formula, so none was compared."], "structure": {"cell": {"a": 9.272, "c": 11.206}, "sites": [["Nb", "6c", 0, 0, 0.1263], ["Nb", "18h", 0.1637, 0.8363, 0.458], ["Nb", "18h", 0.1664, 0.8336, 0.958], ["Rh", "6c", 0, 0, 0.3676]], "relaxed_in": "r²SCAN", "before_relaxation": {"source": "a calculated one from the Alexandria database", "space_group": "R-3m", "cell": {"a": 9.319, "c": 11.298}, "sites": [["Nb", "6c", 0, 0, 0.1258], ["Nb", "18h", 0.1641, 0.8359, 0.458], ["Nb", "18h", 0.1663, 0.8337, 0.9583], ["Rh", "6c", 0, 0, 0.3684]]}}, "values": {"formation_energy_eV_per_atom": -0.159, "energy_above_hull_meV_per_atom": 14, "cohesive_energy_eV_per_atom": 6.47, "band_gap_eV": 0.0, "states_at_fermi_level_per_eV_per_atom": 0.74, "unenhanced_sommerfeld_coefficient_mJ_per_K2_per_mol_of_atoms": 1.74, "density_g_per_cm3": 8.99, "volume_Å3_per_atom": 17.38, "magnetic_order": "none", "dimensions_of_bonding": 3, "is_polar": false, "nearest_neighbours_Å": {"Nb–Rh": 2.7, "Nb–Nb": 2.79}, "neighbours": {"Nb1": "1 Rh at 2.70 Å and 13 Nb (7 at 2.83 to 2.88 and 6 at 3.26 to 3.27 Å)", "Nb2": "11 Nb (7 at 2.79 to 2.88 and 4 at 3.25 to 3.28 Å) and 3 Rh (1 at 2.82, 1 at 3.25 and 1 at 3.28 Å)", "Nb3": "13 Nb (7 at 2.80 to 2.86 and 6 at 3.25 to 3.28 Å) and 1 Rh at 2.81 Å", "Rh": "13 Nb (7 at 2.70 to 2.82 and 6 at 3.25 to 3.28 Å) and 1 Rh at 2.97 Å"}, "lowest_mixture_of_other_formulas": [{"formula": "Nb8Rh", "space_group": "I4/mmm", "share_of_atoms": 0.9, "formation_energy_eV_per_atom": -0.157, "structure_is_from": "OQMD"}, {"formula": "Nb3Rh", "space_group": "Pm-3n", "share_of_atoms": 0.1, "formation_energy_eV_per_atom": -0.315, "structure_is_from": "the Materials Project"}], "energy_above_that_mixture_meV_per_atom": 14}, "notes_on_the_results": {"notes": ["The relaxed crystal is itself among the listed phases, one from Alexandria.", "No lower state came from starting with parallel spins."]}, "run_times": {"relaxation_and_ground_state": ["The learned potential PET-MAD, first guess at the structure, which DFT may not use (16 atoms): 12 s on 4 vCPUs (AMD EPYC).", "r²SCAN single point, 4 runs (16 atoms): from 14 s (32 k-points, spin-polarised) to 27 s (128 k-points, spin-polarised, light settings) on 4 vCPUs (AMD EPYC), summing to 81 s.", "r²SCAN single point (16 atoms, 500 k-points): 14 s on 16 vCPUs (AMD EPYC).", "r²SCAN relaxation (16 atoms, 128 k-points, 6 steps): 13 s on 16 vCPUs (AMD EPYC).", "r²SCAN single point with band energies (16 atoms, 196 k-points, bands at 100 k-points): 14 s on 16 vCPUs (AMD EPYC).", "Together these used 17 vCPU-minutes."]}}